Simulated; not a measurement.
{"formula": "Ag2ZnSnTe4", "space_group": "I-4", "property": "point defect", "of": {"defect": "Zn vacancy"}, "method": {"name": "HSE06 supercell at one k-point, with the atoms held where r²SCAN+rVV10 left them after a search in PBEsol, and corrected for its size", "program": "VASP 6.6.1, with our DFT code for the band gap and the permittivities, and pydefect 0.10.1 for the correction"}, "notes": ["Charges from +2 to −2 were calculated, in a supercell of 48 atoms whose images lie 11.8 Å apart. There, at one mean-value k-point, away from Γ, VASP relaxed eleven defect structures with PBEsol, and then, with r²SCAN+rVV10, the best at each charge that the defect held. A relaxation stops, often at its first step in the second functional, once it is predicted to gain under 4 meV more in the first or 8 meV in the second, and that gain is counted. One that runs out of steps may have up to 50 meV left. The size correction (after Kumagai and Oba) uses a static permittivity of 11.2 to 11.9 by axis, from our DFT code's perturbation theory with r²SCAN. That functional gives this crystal a direct gap of only 0.45 eV, so the permittivity is a rough one, from a coarse k-mesh that avoids the points of high symmetry.", "At a charge of 0 or above, the vacancy's holes can bond the anions around it in many ways. So further starting structures brought those anions together, or moved one towards the empty site. The most promising new structures, if any, were also relaxed in r²SCAN+rVV10, and count where it finds them clearly lower. A still lower one isn't ruled out.", "The remaining notes are on the crystal's structure and ground state.", "The ground state's two gaps alone don't show whether spin–orbit coupling has inverted the bands.", "r²SCAN+rVV10 puts Cu's and Ag's filled d levels too high, so such a compound's gap is typically 0.6 to 1.1 eV too narrow, and can close.", "With spin–orbit coupling a gap in r²SCAN+rVV10 is usually too narrow, unless the bands are inverted, so it needn't be nearer the real one than the gap without."], "caution": "Some of these results are doubtful; see the notes after them.", "values": {"host_band_gap_eV": 0.88, "stable_charges": [0, -1, -2], "further_charges_may_be_stable": true, "transition_levels": [{"charges": "0/-1", "above_valence_band_eV": null, "below_conduction_band_eV": null}, {"charges": "-1/-2", "above_valence_band_eV": null, "below_conduction_band_eV": null}]}, "structure": {"cell": {"a": 6.388, "c": 12.38}, "sites": [["Ag", "2a", 0, 0, 0], ["Ag", "2c", 0, 0.5, 0.25], ["Zn", "2b", 0, 0, 0.5], ["Sn", "2d", 0, 0.5, 0.75], ["Te", "8g", 0.241, 0.2419, 0.3806]], "relaxed_in": "r²SCAN+rVV10", "starting_structure": "a calculated one, made by putting other elements into a structure from the Materials Project or the Crystallography Open Database and relaxing it with the learned potential PET-OMat"}, "ground_state": {"method": "r²SCAN+rVV10", "program": "our DFT code", "energy_above_hull_meV_per_atom": 18, "magnetic_order": "none"}, "notes_on_the_results": {"notes": ["VASP then ran HSE06 on two of the defect's structures and on the perfect cell, with the atoms held. Those are the states that were stable in r²SCAN or might become so, and the hybrid hasn't tested any other charge. The valence-band top is the perfect cell's highest level, moved by r²SCAN's step from its k-point to the true top, and the gap of 0.9 eV is HSE06's by our DFT code. These values leave out spin–orbit coupling, which narrows the ground state's gap by 0.18 eV.", "A carrier is widely spread in the hybrid. In so small a cell its exchange with itself and the size correction then make its level too deep, so that isn't settled. In our tests such acceptors came out 0.15 to 0.35 eV deeper than measured.", "As the Fermi level rises through the gap, the defect's charge goes from 0 to −1, then −2. (0/−1) isn't settled: at a charge of 0, a further hole may well be held like the one before it, but this method can't show by how much. (−1/−2) isn't settled, and came out 0.33 eV above the valence-band top and 0.55 eV below the conduction-band bottom. It isn't known whether the defect can turn positive.", "Counting from the valence-band top, the study from r²SCAN+rVV10's energies, in the same gap, has (0/−1) shallow, about 0.043 eV from the valence-band top by a hydrogen-like model; (−1/−2) shallow, about 0.17 eV from the valence-band top by a hydrogen-like model.", "At a charge of −2, its 4 nearest Te (at first 2.63 Å away) move about 0.3 Å inwards. At a charge of −1, with one unpaired electron, its 4 nearest Te (at first 2.63 Å away) move about 0.3 Å inwards.", "At a charge of −1 a carrier has a wide orbital, which in so small a cell gains up to 0.09 eV too much by exchange with itself, so it may be bound that much less."], "on_the_method": {"known_error": "This sort of defect wasn't checked systematically, but donors' levels deeper than 0.1 eV were 0.3 eV from measured ones on average, and anion vacancies' 0.5 eV."}}, "run_times": {"this_property": ["Our DFT code, r²SCAN single point, 2 runs (8 atoms): 10 s (36 k-points) and 22 s (144 k-points) on 4 vCPUs.", "Our DFT code, r²SCAN single point with band energies, 2 runs (8 atoms, 5×5×5 k-mesh): 15 s (bands at 3 k-points) and 41 s (bands at 80 k-points) on 4 vCPUs.", "Our DFT code, HSE06 single point with band energies (8 atoms, 75 k-points, bands at 1 k-point): 80 s on 16 vCPUs (AMD EPYC).", "Our DFT code, HSE06 single point (8 atoms, 75 k-points): 65 s on 16 vCPUs (AMD EPYC).", "Our DFT code, r²SCAN single point with band energies (8 atoms, 75 k-points, bands at 4 k-points): 7 s on 4 vCPUs (Intel Xeon 6975P-C).", "Our DFT code, r²SCAN DFPT permittivity and Born charges with their ground state (8 atoms, 32 k-points): 1.8 min on 16 vCPUs (AMD EPYC).", "Our DFT code, r²SCAN DFPT Γ-point phonons with their ground state (8 atoms, 32 k-points): 62 min on 4 vCPUs (Intel Xeon Platinum 8488C).", "pydefect, finite-size charge corrections, 9 runs: 2 to 4 s each on 4 vCPUs (AMD EPYC), summing to 26 s.", "Its runs, timed or not, include those on the perfect crystal, and the semilocal search for the defect's structures."]}}